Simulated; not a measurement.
{"formula": "CsAuCl4", "space_group": "C2/c", "property": "Seebeck coefficient against doping and temperature", "of": {"carriers": "holes"}, "method": {"name": "Boltzmann equation at a constant relaxation time, on r²SCAN's bands with spin–orbit coupling and without rVV10", "program": "The DFT code and BoltzTraP2 26.3.1", "known_error": "In our only tests with gaps over 1 eV in r²SCAN, on three oxides and TiCoSb, whose gaps reach 2.2 eV, it fell short of all 14 measured coefficients, typically by a third. Our checks add no k-points between the lines that a note describes, so a value can occasionally be off by several times what they show, above all where many bands cross near an edge, as in a supercell."}, "notes": ["Each mass is that of one parabolic band with as many holes and the same conductivity or Seebeck coefficient.", "The values without an axis are for grains of all orientations side by side. In so low a symmetry the axes are the conductivity's principal ones, which are found anew at each doping and temperature.", "While one sign of carrier conducts, the coefficient depends on how the relaxation time changes with energy, and not on its length. The second set of values has scattering in proportion to the density of states, which in doped crystals missed measurements by more, nearly always falling short, and sometimes had the wrong sign.", "Doping only moves the Fermi level in the static crystal's bands, which is crude at 10²¹ per cm³. Phonon drag and polarons are left out, and whether the crystal can be so doped or so heated isn't calculated.", "The remaining notes are on the crystal's structure and ground state.", "In our tests on compounds of Rh, Ir, Pd, Pt or Au with oxygen or a halogen, the gap in r²SCAN+rVV10 was typically 30 to 50% narrower than HSE06's, which may itself be too wide."], "caution": "Some of these results are doubtful; see the notes after them.", "values": {"net_doping_per_cm3": [1e+18, 1e+19, 1e+20, 1e+21], "seebeck_coefficient_microvolt_per_K": {"300 K": [718, 519, 323, 137], "600 K": [783, 584, 386, 189], "900 K": [813, 615, 417, 218]}, "seebeck_coefficient_with_scattering_by_density_of_states_microvolt_per_K": {"300 K": [650, 452, 260, 99], "600 K": [750, 552, 355, 167], "900 K": [794, 596, 398, 203]}, "seebeck_coefficient_by_axis_microvolt_per_K": {"best conducting": {"300 K": [706, 508, 312, 127], "600 K": [770, 572, 373, 176], "900 K": [802, 603, 405, 206]}, "second": {"300 K": [749, 550, 353, 165], "600 K": [811, 613, 415, 217], "900 K": [835, 637, 438, 239]}, "third": {"300 K": [705, 507, 309, 115], "600 K": [758, 560, 362, 162], "900 K": [790, 592, 393, 194]}}, "conductivity_over_relaxation_time_1e18_per_ohm_m_s": {"300 K": [0.008, 0.08, 0.78, 6.7], "600 K": [0.0055, 0.055, 0.54, 4.9], "900 K": [0.0042, 0.042, 0.41, 3.8]}, "conductivity_over_relaxation_time_by_axis_1e18_per_ohm_m_s": {"best conducting": {"300 K": [0.013, 0.13, 1.2, 10], "600 K": [0.008, 0.08, 0.78, 6.9], "900 K": [0.0057, 0.057, 0.57, 5.1]}, "second": {"300 K": [0.0066, 0.066, 0.66, 6.3], "600 K": [0.0058, 0.058, 0.58, 5.6], "900 K": [0.005, 0.05, 0.49, 4.8]}, "third": {"300 K": [0.0045, 0.045, 0.44, 3.5], "600 K": [0.0026, 0.026, 0.26, 2.2], "900 K": [0.0018, 0.018, 0.18, 1.6]}}, "undoped_seebeck_coefficient_microvolt_per_K": {"900 K": -201}, "undoped_seebeck_coefficient_with_scattering_by_density_of_states_microvolt_per_K": {"900 K": -387}, "undoped_seebeck_coefficient_by_axis_microvolt_per_K": {"best conducting": {"900 K": -543}, "second": {"900 K": 238}, "third": {"900 K": 585}}, "undoped_conductivity_over_relaxation_time_1e18_per_ohm_m_s": {"900 K": 5.8e-05}, "undoped_conductivity_over_relaxation_time_by_axis_1e18_per_ohm_m_s": {"best conducting": {"900 K": 0.00011}, "second": {"900 K": 4.9e-05}, "third": {"900 K": 1.9e-05}}, "undoped_carriers_of_each_sign_per_cm3": {"900 K": 5800000000000000.0}, "fermi_level_below_the_valence_band_top_eV": {"300 K": [-0.15, -0.09, -0.03, 0.04], "600 K": [-0.37, -0.25, -0.13, 0.0], "900 K": [-0.6, -0.42, -0.24, -0.05]}, "conductivity_mass_in_electron_masses": {"300 K": [3.5, 3.5, 3.6, 4.2], "600 K": [5.2, 5.2, 5.2, 5.8], "900 K": [6.8, 6.8, 6.8, 7.4]}, "seebeck_mass_in_electron_masses": {"300 K": [5.7, 5.7, 5.7, 5.4], "600 K": [4.7, 4.7, 4.7, 4.4], "900 K": [4.0, 4.0, 4.0, 3.7]}, "highest_power_factor_over_relaxation_time_1e10_W_per_m_K2_s": {"300 K": 13, "600 K": 18, "900 K": 18}, "doping_at_that_power_factor_per_cm3": {"300 K": 6e+20, "600 K": 1e+21, "900 K": 1e+21}, "seebeck_coefficient_at_that_power_factor_microvolt_per_K": {"300 K": 175, "600 K": 189, "900 K": 218}, "gap_of_these_bands_eV": 1.98}, "structure": {"cell": {"a": 13.476, "b": 6.176, "c": 9.123, "beta": 107.97}, "sites": [["Cs", "4e", 0, 0.158, 0.25], ["Au", "4c", 0.25, 0.25, 0], ["Cl", "8f", 0.0782, 0.3471, 0.9414], ["Cl", "8f", 0.2172, 0.0507, 0.6283]], "relaxed_in": "r²SCAN+rVV10", "starting_structure": "a calculated one from the Materials Project"}, "ground_state": {"method": "r²SCAN+rVV10", "program": "dft", "energy_above_hull_meV_per_atom": 0, "magnetic_order": "none"}, "notes_on_the_results": {"notes": ["The bands have a gap of 1.98 eV, against a gap of 2.01 eV without spin–orbit coupling.", "Within 0.3 eV of their top, the valence bands have maxima at the zone-boundary point k = (1, 0, 0) (one valley), at the zone-boundary point k = (0.5, 0.5, −0.5) (one valley, 0.02 eV lower), at the zone-boundary point k = (0.5, 0.5, −0.5) (one valley, 0.08 eV lower) and at a point near k = (0.13, 0.54, −0.25) (2 valleys, 0.22 eV lower). Here k is in the reciprocal axes of the conventional cell. Valleys with a barrier of under 15 meV between them count as one. Where two bands cross, the interpolation can make the crossing look like a valley.", "The sums count the calculated bands' states within 1.2 eV of the band edges, with BoltzTraP2's limit on the Fermi function's argument (fd._FD_XMAX) set to 60. For the second set, our script finds the mean squared velocity at each energy in bins of 0.005 meV, on up to eight randomly shifted k-meshes.", "BoltzTraP2 interpolated the bands from 1,748 k-points that symmetry leaves distinct, and misses further points near the edges by about 1 meV. The crystal's lattice planes lie up to 8.7 Å apart, so each k-point near a band edge was put on a line of 16 across the zone, at right angles to those planes. As a check, the sums were repeated with lines of half as many, and with a Fourier series that is smoother from one line to the next, each time with other random shifts. That changes the given tables of Seebeck coefficients and conductivities by 2% or less, with a coefficient's size taken as at least 86 μV/K and at most 500.", "The undoped values hang on the gap, and the coefficient above all on the assumption that electrons and holes have the same relaxation time. At 900 K they hold only for a perfect crystal, since a real one's defects can outnumber so few carriers. At 300 and 600 K so few carriers cross the gap that they aren't given.", "The highest power factor is sought among the dopings of 10¹⁷ to 10²¹ per cm³ that give the coefficient the carriers' own sign, and leave the Fermi level within 0.5 eV of the gap. At 600 and 900 K it is still rising at one of those limits.", "The remaining notes are on the crystal's structure and ground state.", "Learned potentials relaxed some other structures of this formula and put them higher, and DFT didn't calculate them, so one may still be lower."]}, "run_times": {"this_property": ["r²SCAN single point, 2 runs (12 atoms): 9 s (30 k-points) and 18 s (120 k-points) on 4 vCPUs (AMD EPYC).", "r²SCAN single point with band energies (12 atoms, 30 k-points, bands at 74 k-points): 8 s on 16 vCPUs (AMD EPYC).", "r²SCAN single point with band energies (12 atoms, 30 k-points, bands at 34 k-points): 15 s on 4 vCPUs (AMD EPYC).", "r²SCAN+SOC single point with band energies, 2 runs (12 atoms, 30 k-points): 18 s (bands at 37 k-points) and 39 s (bands at 159 k-points) on 16 vCPUs (AMD EPYC).", "r²SCAN+SOC single point with band energies, 7 runs (12 atoms, 30 k-points): from 67 s to 3.9 min (both of those: bands at 228 k-points) on 16 vCPUs (Intel Xeon), summing to 16 min.", "BoltzTraP2, band interpolation and Boltzmann transport, 3 runs (12 atoms, 16 bands): from 19 s (876 irreducible k-points) to 41 s (1,748 irreducible k-points) on 4 vCPUs (AMD EPYC), summing to 89 s.", "BoltzTraP2, band interpolation and search for valleys (12 atoms, 16 bands, 160 irreducible k-points): 2 s on 4 vCPUs (AMD EPYC).", "Together these used 4.8 vCPU-hours."]}}